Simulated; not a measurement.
{"formula": "CsPbNpO6", "space_group": "Imma", "property": "Mössbauer parameters", "of": {"nucleus": "237Np"}, "method": {"name": "r²SCAN", "program": "dft", "known_error": "In our tests its isomer shifts missed 6 measured ones by 6 mm/s on average, of a range of 92."}, "notes": ["The parameters are for atoms at rest. They are calculated with harder PAW data than usual. Velocities are for the γ ray of 59.54 keV. The coupling is eQVzz, for the ground level's tabulated quadrupole moment Q of +3886 mb (Stone, IAEA, INDC(NDS)-0833, 2021).", "The isomer shift is against NpAl₂, from the density at the nucleus by a straight line that is fitted to the measured shifts of 6 sites. So few sites, of which only one is in a metal, make the known error itself unsure. The one of Np(VI) was missed by 16 mm/s when it was left out of the fit. We haven't compared this nucleus's calculated couplings with measured ones.", "Spin–orbit coupling is left out, which can move the gradients at and beside Pb and Np. In our tests it moved some heavy elements' by next to nothing, and Bi's in Bi₂Se₃ by over half.", "The remaining notes are on the crystal's structure and ground state.", "The ground state's two gaps alone don't show whether spin–orbit coupling has inverted the bands.", "Where empty 5f levels set the gap, that in r²SCAN can be far narrower than a hybrid functional's, and we haven't tested it against measurement.", "With spin–orbit coupling a gap in r²SCAN is usually too narrow, unless the bands are inverted, so it needn't be nearer the real one than the gap without."], "structure": {"cell": {"a": 7.471, "b": 8.057, "c": 11.13}, "sites": [["Cs", "4e", 0, 0.25, 0.6129], ["Pb", "4c", 0.25, 0.25, 0.25], ["Np", "4a", 0, 0, 0], ["O", "4e", 0, 0.25, 0.3315], ["O", "4e", 0, 0.25, 0.9455], ["O", "16j", 0.185, 0.0512, 0.1184]], "relaxed_in": "r²SCAN", "starting_structure": "a calculated one from the Alexandria database"}, "values": {"sites": {"Np": {"isomer_shift_mm_per_s": -82, "quadrupole_coupling_mm_per_s": -75.65, "Vzz_1e21_V_per_m2": -38.7, "asymmetry": 0.22, "Vzz_axis": "towards a neighbouring O"}}}, "ground_state": {"method": "r²SCAN", "program": "dft", "energy_above_hull_meV_per_atom": 72, "magnetic_order": "none"}, "run_times": {"this_property": ["r²SCAN single point with electric field gradients (18 atoms, 5×5×5 k-mesh, 800 eV cutoff): 2.4 min on 4 vCPUs (Intel Xeon)."]}}